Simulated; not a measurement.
{"series": "One C atom in each repeat of the asymmetric 52.2° boundary (3 -4 0)/(2 -11 10) (Σ75) of Rh (fcc)", "what_changes": "its site, of which the three lowest are chosen and the rest sampled", "about": "These values are gathered from the members' own records, and the series may have further members that aren't given here. A pair of members is compared in the methods that have both. The methods disagree on it if two put it in opposite orders, each by more than any stated margin, and it's otherwise too close to tell if one is within that margin. Signs are counted likewise. A percentage is null where the mean size is within the margin. Agreement between methods doesn't show that they're right.", "quantities": [{"quantity": "the added specific resistance at 300 K, in fΩ m²", "methods_and_checks": ["Plane-wave DFT, of one flat boundary in a small repeat, which r²SCAN relaxed from learned potentials' proposals. Clean, it has about 0.41 fΩ m² in r²SCAN. A resistance is from the Landauer transmission, and leaves out the perfect crystals' ballistic one. We found no usable measurement of what a known amount of an impurity adds to a boundary's resistance. On elemental metals' clean boundaries this method missed its lab check, as in earlier studies, since real polycrystals resisted up to several times as much. These energies haven't been compared with measurements."], "members": [{"member": "number 1 of a learned potential's 141 sites", "r²SCAN": 0.0, "PBEsol": 0.001, "LAK": 0.001}, {"member": "number 2 of a learned potential's 141 sites", "r²SCAN": 0.019, "PBEsol": 0.019, "LAK": 0.019}, {"member": "number 3 of a learned potential's 141 sites", "r²SCAN": 0.014, "PBEsol": 0.014, "LAK": 0.015}, {"member": "number 17 of a learned potential's 141 sites", "r²SCAN": 0.008, "PBEsol": 0.007, "LAK": 0.01}, {"member": "number 45 of a learned potential's 141 sites", "r²SCAN": 0.018, "PBEsol": 0.018, "LAK": 0.019}, {"member": "number 73 of a learned potential's 141 sites", "r²SCAN": 0.013, "PBEsol": 0.012, "LAK": 0.015}, {"member": "number 100 of a learned potential's 141 sites", "note": "The guest moved by 1.2 Å from the potential's site, and may now be at another of this series.", "r²SCAN": 0.011, "PBEsol": 0.01, "LAK": 0.012}, {"member": "number 128 of a learned potential's 141 sites", "r²SCAN": 0.053, "PBEsol": 0.052, "LAK": 0.053}], "agreement": {"margin": 0.006, "all methods": {"on_each_member's_sign": {"agree": 7, "disagree": 0, "too_close_to_tell": 1}, "on_each_pair's_order": {"agree": 16, "disagree": 0, "too_close_to_tell": 12}}, "PBEsol against r²SCAN": {"on_each_member's_sign": {"agree": 7, "disagree": 0, "too_close_to_tell": 1}, "on_each_pair's_order": {"agree": 16, "disagree": 0, "too_close_to_tell": 12}, "mean_difference": -0.000375, "mean_absolute_difference_as_percent_of_the_mean_size": 3.7, "mean_absolute_difference_in_changes_between_members_as_percent_of_their_mean_size": 5.1}, "LAK against r²SCAN": {"on_each_member's_sign": {"agree": 7, "disagree": 0, "too_close_to_tell": 1}, "on_each_pair's_order": {"agree": 17, "disagree": 0, "too_close_to_tell": 11}, "mean_difference": 0.001, "mean_absolute_difference_as_percent_of_the_mean_size": 5.9, "mean_absolute_difference_in_changes_between_members_as_percent_of_their_mean_size": 5.4}}}, {"quantity": "the segregation energy from the bulk, in eV for each guest, which favours the boundary if negative", "methods_and_checks": ["Plane-wave DFT, of one flat boundary in a small repeat, which r²SCAN relaxed from learned potentials' proposals. Clean, it has about 0.41 fΩ m² in r²SCAN. A resistance is from the Landauer transmission, and leaves out the perfect crystals' ballistic one. We found no usable measurement of what a known amount of an impurity adds to a boundary's resistance. On elemental metals' clean boundaries this method missed its lab check, as in earlier studies, since real polycrystals resisted up to several times as much. These energies haven't been compared with measurements."], "members": [{"member": "number 1 of a learned potential's 141 sites", "r²SCAN": -0.8, "PBEsol": -0.86, "RPBE": -0.66}, {"member": "number 2 of a learned potential's 141 sites", "r²SCAN": -0.73, "PBEsol": -0.69, "RPBE": -0.59}, {"member": "number 3 of a learned potential's 141 sites", "r²SCAN": -0.76, "PBEsol": -0.79, "RPBE": -0.6}, {"member": "number 17 of a learned potential's 141 sites", "r²SCAN": -0.61, "PBEsol": -0.59, "RPBE": -0.48}, {"member": "number 45 of a learned potential's 141 sites", "r²SCAN": -0.22, "PBEsol": -0.21, "RPBE": -0.16}, {"member": "number 73 of a learned potential's 141 sites", "r²SCAN": 0.02, "PBEsol": 0.01, "RPBE": 0.05}, {"member": "number 100 of a learned potential's 141 sites", "note": "The guest moved by 1.2 Å from the potential's site, and may now be at another of this series.", "r²SCAN": -0.53, "PBEsol": -0.52, "RPBE": -0.38}, {"member": "number 128 of a learned potential's 141 sites", "r²SCAN": 0.73, "PBEsol": 0.95, "RPBE": 0.78}], "agreement": {"margin": 0.1, "all methods": {"on_each_member's_sign": {"agree": 7, "disagree": 0, "too_close_to_tell": 1}, "on_each_pair's_order": {"agree": 23, "disagree": 0, "too_close_to_tell": 5}}, "PBEsol against r²SCAN": {"on_each_member's_sign": {"agree": 7, "disagree": 0, "too_close_to_tell": 1}, "on_each_pair's_order": {"agree": 23, "disagree": 0, "too_close_to_tell": 5}, "mean_difference": 0.025, "mean_absolute_difference_as_percent_of_the_mean_size": 9.1, "mean_absolute_difference_in_changes_between_members_as_percent_of_their_mean_size": 14.8}, "RPBE against r²SCAN": {"on_each_member's_sign": {"agree": 7, "disagree": 0, "too_close_to_tell": 1}, "on_each_pair's_order": {"agree": 24, "disagree": 0, "too_close_to_tell": 4}, "mean_difference": 0.108, "mean_absolute_difference_as_percent_of_the_mean_size": 19.5, "mean_absolute_difference_in_changes_between_members_as_percent_of_their_mean_size": 10.2}}}]}